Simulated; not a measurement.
{"formula": "Dy5Mn2O12", "space_group": "C2/m", "property": "relaxed structure and formation energy", "method": {"name": "r²SCAN+U (U = 1.7 eV on Mn)", "program": "our DFT code", "known_error": "On oxides and halides with a U in our tests, it missed measured formation enthalpies by 0.03 eV per atom and volumes by 1% on average. Its competing phases and elements may have used any of our builds. Put on one zero, their energies agreed within 0.13 meV per atom in nine of ten, but about one magnetic run in fifty ended in another state."}, "notes": ["A learned potential took the relaxation's first steps, and DFT finished it. No distortion of lower symmetry was looked for, except any that an order of spins or orbitals brings, so the crystal may be unstable against one.", "The hull is built from a list of measured and predicted phases of these elements, in the same method. Most of those were relaxed by a learned potential and then loosely by DFT, which in a few left the potential's cell as it was.", "The energies of the metals with a U, and of O₂, F₂ and Cl₂, each have a shift that is fitted to measured formation enthalpies.", "The states at the Fermi level are averaged over about 0.1 eV.", "A label such as Dy1 counts that element's sites, in the structure's order.", "The formation energy is relative to hcp Dy (taken without spin, though weak 5d moments would lower that metal by about 20 meV per atom in r²SCAN with 4f frozen), Mn's fitted energy and O₂'s fitted energy.", "Our list of phases has no other structure of this formula, so none was compared.", "Dy is calculated as trivalent, with its 4f electrons held in the core, so their moment and levels are left out. Its PAW file is pslibrary's, regenerated with an added f projector that was set by agreement with VASP.", "Holding 4f in the core leaves false steps in formation energy from one lanthanide to the next. In our tests against measurement, and relative to La₂O₃, the sesquioxides in plain r²SCAN are bound too weakly by 0.4 eV for each Pr, 0.25 for Nd and 0.1 for Sm, and too strongly by up to 0.1 for Tb to Er and 0.2 for Tm. Gd's and Lu's, with 4f in the valence, are 0.15 and 0.2 too weak on that scale. The steps are smaller in alloys. The energy above the hull mostly cancels these steps. A frozen 4f shell overstates the lanthanides' contraction.", "r²SCAN+U can choose the wrong magnetic order, or give one to a crystal that really has none."], "caution": "Some of these results are doubtful; see the notes after them.", "values": {"formation_energy_eV_per_atom": -3.274, "energy_above_hull_meV_per_atom": 6, "band_gap_eV": 0.0, "states_at_fermi_level_per_eV_per_atom": 0.37, "unenhanced_sommerfeld_coefficient_mJ_per_K2_per_mol_of_atoms": 0.88, "density_g_per_cm3": 7.75, "volume_Å3_per_atom": 12.56, "magnetic_order_without_4f_moments": "ferromagnetic", "kind_of_order_is_decided_in_this_method": true, "net_moment_without_4f_moments_μB_per_formula_unit": 5.0, "dimensions_of_bonding": 3, "is_polar": false, "nearest_neighbours_Å": {"Mn–O": 1.87, "Dy–O": 2.27}, "neighbours": {"Dy1": "6 O (4 at 2.28 and 2 at 2.32 Å) [DyO₆ octahedron, angles 77 to 103°]", "Dy2 and Dy3": "7 O at 2.27 to 2.35 Å", "Mn": "6 O (2 at 1.87, 2 at 1.88 and 2 at 1.94 Å) [MnO₆ octahedron, angles 83 to 96°]", "O1": "2 Mn at 1.88 Å (96° apart) and 1 Dy at 2.32 Å", "O2": "2 Mn at 1.94 Å (97° apart) and 2 Dy at 2.32 and 2.34 Å", "O3": "4 Dy (3 at 2.28 and 1 at 2.29 Å)", "O4": "1 Mn at 1.87 Å and 3 Dy (1 at 2.27 and 2 at 2.35 Å)"}, "shortest_distances_of_other_pairs_Å": {"Mn–Mn": 2.79, "Dy–Mn": 3.27, "Dy–Dy": 3.44}, "lowest_mixture_of_other_formulas": [{"formula": "Dy2Mn2O7", "space_group": "Fd-3m", "share_of_atoms": 0.579, "formation_energy_eV_per_atom": -2.928, "structure_is_from": "the Materials Project"}, {"formula": "Dy2O3", "space_group": "Ia-3", "share_of_atoms": 0.263, "formation_energy_eV_per_atom": -4.0, "structure_is_from": "the Materials Project"}, {"formula": "Dy2O2(O2)", "space_group": "C2/m", "share_of_atoms": 0.158, "formation_energy_eV_per_atom": -3.373, "structure_is_by_analogy": true}], "energy_above_that_mixture_meV_per_atom": 6}, "structure": {"cell": {"a": 12.229, "b": 5.695, "c": 7.172, "beta": 107.09}, "sites": [["Dy", "2a", 0, 0, 0], ["Dy", "4i", 0.3056, 0, 0.1435], ["Dy", "4i", 0.3078, 0, 0.665], ["Mn", "4h", 0, 0.2449, 0.5], ["O", "4i", -0.0002, 0, 0.3233], ["O", "4i", 0.5, 0, 0.3214], ["O", "8j", 0.1528, 0.2495, 0.0753], ["O", "8j", 0.16, 0.259, 0.5799]], "relaxed_in": "r²SCAN+U (U = 1.7 eV on Mn)", "before_relaxation": {"source": "a guess, made by putting other elements into another crystal's structure, and relaxing or resizing it with learned potentials", "space_group": "C2/m", "cell": {"a": 12.161, "b": 5.712, "c": 7.17, "beta": 107.21}, "sites": [["Dy", "2a", 0, 0, 0], ["Dy", "4i", 0.3045, 0, 0.1428], ["Dy", "4i", 0.3077, 0, 0.665], ["Mn", "4h", 0, 0.2452, 0.5], ["O", "4i", 0.0003, 0, 0.3224], ["O", "4i", 0.5, 0, 0.3206], ["O", "8j", 0.1522, 0.2497, 0.0748], ["O", "8j", 0.1617, 0.2607, 0.5816]]}}, "notes_on_the_results": {"notes": ["Through its 6 O, Dy1 shares edges with 2 Dy, and corners with 8 Dy (Dy–O–Dy 123 to 124°) and 4 Mn. Through its 7 O, Dy2 shares edges with 7 Dy and 2 Mn, and corners with 3 Dy. Through its 7 O, Dy3 shares edges with 6 Dy and 2 Mn, and corners with 3 Dy and 2 Mn. Through its 6 O, Mn shares edges with 4 Dy and 2 Mn, and corners with 4 Dy.", "The relaxed crystal is itself among the listed phases, one built by analogy.", "Occupations of the d shells' natural orbitals, out of 1 for each spin, with U = 1.7 eV on Mn: Mn, majority 0.99 × 2, 0.96, 0.51, 0.48 and minority 0.33 × 2, 0.14, 0.13, 0.10.", "The electrons with a U may settle in several states, and this is the lowest that a search found in this cell.", "The crystal comes out as a metal with its U, which suits insulators: a U favours moments, and an order of charges or orbitals that would open a gap can be missed."]}, "run_times": {"relaxation_and_ground_state": ["The learned potential PET-OMat, first guess at the structure, which DFT may not use (19 atoms): 9 s on 4 vCPUs (Intel Xeon).", "Our DFT code, r²SCAN+U single point, 13 runs (19 atoms): from 15 s (100 k-points, light settings) to 41 s (48 k-points, spin-polarised) on 4 vCPUs (Intel Xeon), summing to 5.3 min.", "Our DFT code, r²SCAN+U single point, 30 runs (spin-polarised): from 7 s (19 atoms, 72 k-points, light settings) to 6.4 min (76 atoms, 100 k-points) on 16 vCPUs, summing to 29 min.", "Our DFT code, r²SCAN+U search for the lowest filling of the orbitals, 2 runs (19 atoms, 15 k-points, spin-polarised, light settings): 17 to 19 s each on 4 vCPUs (Intel Xeon).", "Our DFT code, r²SCAN+U relaxation, 3 runs (spin-polarised): from 36 s (38 atoms, 80 k-points, 5 steps) to 2.2 min (38 atoms, 200 k-points, 3 steps) on 16 vCPUs, summing to 3.6 min.", "Our DFT code, r²SCAN+U single point with band energies, 2 runs (19 atoms, 400 k-points, spin-polarised): 50 s (bands at 56 k-points) and 2.2 min (bands at 282 k-points) on 16 vCPUs (Intel Xeon).", "Together these used 9.8 vCPU-hours."]}}